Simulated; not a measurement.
{"formula": "K2PtI2Br4", "space_group": "I4/mmm", "property": "refractive index and optical absorption", "method": {"name": "r²SCAN+rVV10 by independent particles, moved to HSE06's gap, without excitons, local fields, phonons or spin–orbit coupling", "program": "dft", "known_error": "In our tests on 54 crystals with direct gaps over 1.2 eV, it missed the refractive index measured below the gap by 3% on average, while Abbe numbers were about a quarter too high, and absorption near the edge was often only half the measured."}, "notes": ["If p, d or f levels of Pt and I form a band edge, spin–orbit coupling mixes them, which can brighten a weak or forbidden transition, though not one that parity forbids.", "The onsets share the error of HSE06's gap. In our tests on nine compounds of Pd, Pt or Ir without moments, none an oxide, fluoride or chloride, HSE06 missed the measured gap by 0.3 eV on average, either way.", "Coordinates of k are in the reciprocal axes of the conventional cell.", "The remaining notes are on the crystal's structure and ground state.", "With spin–orbit coupling a gap in r²SCAN+rVV10 is usually too narrow, so it needn't be nearer the real one than the gap without."], "caution": "Some of these results are doubtful; see the notes after them.", "structure": {"cell": {"a": 7.4, "c": 10.718}, "sites": [["K", "4d", 0, 0.5, 0.25], ["Pt", "2a", 0, 0, 0], ["I", "4e", 0, 0, 0.249], ["Br", "8h", 0.2373, 0.2373, 0]], "relaxed_in": "r²SCAN+rVV10", "starting_structure": "a calculated one from the Alexandria database"}, "values": {"refractive_index_at_long_wavelengths": 2.24, "electronic_permittivity": 5.01, "refractive_index_at_589_nm": 2.68, "refractive_index_at_589_nm_by_polarisation": {"across c": 2.47, "along c": 3.06}, "birefringence_at_long_wavelengths": 0.222, "birefringence_at_589_nm": 0.589, "abbe_number": null, "onset_of_direct_absorption_at_1_per_μm_eV": 2.15, "onset_above_band_gap_eV": 0.74, "onset_of_direct_absorption_at_10_per_μm_eV": 2.5, "direct_absorption_at_589_nm_per_μm": 0.41, "efficiency_of_an_ideal_solar_cell_0.5_μm_thick_by_direct_absorption_percent": 12.0}, "ground_state": {"method": "r²SCAN+rVV10", "program": "dft", "energy_above_hull_meV_per_atom": 21, "magnetic_order": "none"}, "notes_on_the_results": {"notes": ["Every transition is moved up by 0.68 eV, which makes the least direct gap 1.54 eV, as in HSE06. The band gap in HSE06 is 1.41 eV, and without phonons nothing is absorbed between the two.", "The transition across r²SCAN+rVV10's least direct gap, at the zone-boundary point k = (0.5, 0.5, 0), is forbidden or nearly so: its Kane energy 2|p|²/m is under 0.01 eV. The first transition at that point whose mean Kane energy is 1 eV or more lies 0.63 eV higher.", "Direct absorption that is under 1 per μm, but can still matter in a thick piece, begins at the least direct gap of 1.54 eV.", "The polarisations' onsets lie close together: their spread, from where one reaches 1 per μm to where all do, is 0.06 eV.", "Up to 9 eV, the mean ε₂, smoothed by 0.1 eV, has peaks of 5.8 at 2.9 eV and 3.7 at 5.2 eV.", "Light of 589 nm lies above the direct gap, so the index there is the real part of a complex one, which we haven't tested and which can change fast with the wavelength. The mean index rises by 0.4371 from 656 to 486 nm, for an Abbe number of 3.9, which doesn't count, since the crystal absorbs at or near those wavelengths.", "Sunlight (AM1.5G) offers 32.5 mA/cm² above the band gap of 1.41 eV, of which a film 500 nm thick on a mirror, with no reflection at its front, absorbs 12.0 by direct transitions. With only the radiative loss of a perfect absorber with that gap, a film's efficiency would be 12.0%.", "Spin–orbit coupling, which is left out, narrows the band gap by 0.17 eV, but hardly changes the least direct one.", "The remaining notes are on the crystal's structure and ground state.", "In our tests on compounds of Rh, Ir, Pd, Pt or Au with oxygen or a halogen, so narrow a gap in r²SCAN+rVV10 was typically 45 to 65% narrower than HSE06's, which may itself be too wide."]}, "run_times": {"this_property": ["HSE06 single point with band energies (9 atoms, 75 k-points, bands at 6 k-points): 42 s on 16 vCPUs (Intel Xeon).", "r²SCAN+rVV10 single point with independent-particle optics (9 atoms, 5×5×5 k-mesh, 105 bands, k·p interpolation between the k-points): 56 s on 4 vCPUs (Intel Xeon).", "r²SCAN+rVV10 single point with independent-particle optics (9 atoms, 5×5×5 k-mesh, 1 k-point for the optics, 21 empty bands): 29 s on 4 vCPUs (Intel Xeon).", "Together these used 17 vCPU-minutes."]}}